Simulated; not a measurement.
{"formula": "Sn3GeSe4", "space_group": "P2/c", "property": "band gap", "method": {"name": "HSE06, without phonons or spin–orbit coupling, but for the values that name the coupling", "program": "dft", "known_error": "In our tests HSE06 closed several narrow gaps, of up to 0.3 eV, and an optical one of 0.75 eV. A zero can also be false where the real crystal has a lower symmetry."}, "notes": ["The calculation keeps the crystal's symmetry, so it could miss a gap that needs orbitals or charges to order, or atoms to pair.", "The change that spin–orbit coupling makes to the gap is from HSE06 made self-consistent with it.", "A gap that the coupling opens usually lies between inverted bands."], "caution": "The crystal's structure or ground state is in some doubt; see the notes after the results.", "structure": {"cell": {"a": 7.235, "b": 8.455, "c": 7.254, "beta": 109.52}, "sites": [["Sn", "2e", 0, 0.1268, 0.25], ["Sn", "2e", 0, 0.6426, 0.25], ["Sn", "2f", 0.5, 0.3636, 0.25], ["Ge", "2f", 0.5, 0.8483, 0.25], ["Se", "4g", 0.2521, 0.1301, 0.9918], ["Se", "4g", 0.2641, 0.3582, 0.5134]], "relaxed_in": "r²SCAN+rVV10", "starting_structure": "a calculated one from the Alexandria database"}, "values": {"band_gap_eV": 0.0, "band_gap_with_spin_orbit_eV": 0.05}, "ground_state": {"method": "r²SCAN+rVV10", "program": "dft", "energy_above_hull_meV_per_atom": 59, "band_gap_eV": 0.0, "band_gap_with_spin_orbit_eV": 0.0, "magnetic_order": "none"}, "notes_on_the_results": {"notes": ["The bands touch, cross or nearly do, so any gap is under 0.05 eV.", "The band edges aren't followed once the gap has closed, so how far the bands overlap or have crossed is unknown.", "The remaining notes are on the crystal's structure and ground state.", "Another structure of this formula, one from OQMD in space group Pm, lies 45 meV per atom below the crystal.", "The ground state's bands, in r²SCAN+rVV10, touch or overlap only slightly, and that functional can close a real gap."]}, "run_times": {"this_property": ["HSE06 single point with band energies (16 atoms, 40 k-points, bands at 2 k-points): 97 s on 32 vCPUs (Intel Xeon).", "HSE06+SOC single point with band energies, 5 runs (16 atoms, 40 k-points): from 9.9 min (bands at 1 k-point) to 63 min (bands at 11 k-points) on 8 vCPUs, summing to 3.5 h.", "Together these used 29 vCPU-hours."]}}